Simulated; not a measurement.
{"material": "amorphous SiO₂/largely crystalline HfO₂ with an oxide layer of 75% Ac and 25% Pm", "family": "dipole layers between amorphous silica and largely crystalline hafnia", "design": {"dopant": "Ac", "codopant": "Pm", "share": 25}, "added_cations_1e14_per_cm2": {"Ac": 5.44, "Pm": 1.81}, "method": "Learned potentials made this structure. NEP89 quenched the two films, and PET-MAD relaxed them, and then, with every mass set to 25 u, melted the middle of the stack at 5000 K, held it at 3200 K for 4.5 ps, cooled it to 1400 K in 9 ps and then to 100 K, and relaxed it. r²SCAN in our DFT code at 500 eV (PAW, Γ point, dipole correction) then relaxed it for up to 12 steps, towards 0.12 eV/Å. Atoms tagged 0 stayed where the potentials put them, and those tagged 2 moved as one body. The undoped stacks' and crystalline oxides' values were calculated beforehand in our DFT code, with the same PAW files. A threshold shift is the vacuum step of a blank, which is the same stack with a layer of HfO₂, less this stack's. The learned potential is poor for open 4f shells, so it melted La in place of Pm, and only the DFT relaxation tells the two apart. There Pm is trivalent, with its 4f electrons held in the core, so their levels are left out of the gap.", "check_against_measurements": "This method missed its check: for six elements, differences between mean shifts were 0.32 V off, where 0.25 was allowed and predicting no change gives 0.44. That supports a large change's direction, and not its size. The other quantities are unchecked. No measured shift was compared for Ac. No measured shift was compared for Pm.", "limits": "There is no silicon channel, gate metal or fixed charge, and the layer was put at the interface by hand. The potentials have no explicit long-range electrostatics. PET-MAD's energies favour large dipoles more than r²SCAN's do, so it probably exaggerates differences between layers. The slab's free faces can set its gap. The melt's height is fixed by an assumed volume for each oxide, which the added thickness mostly repeats.", "note": "This is one small glass. Its step scatters from glass to glass by 0.6 to 1.2 V, depending on the layer, so only the mean of many is a prediction. A state's shares are as our DFT code divides it among the atoms, and another division would give other shares.", "caution": "Some of these results are doubtful; see the notes after them.", "zero_of_the_shifts": "The blank only adds HfO₂ to HfO₂, which should shift nothing, yet its vacuum step lies 0.26 ± 0.05 V from that of the stack with no layer, for an unknown cause. So the zero of these shifts is unsure by about that much, and those from the blank were mostly more negative than the measured ones.", "threshold_shift_of_all_cells_V": {"mean": -0.536, "standard_error": 0.059, "cells": 127, "mean_from_the_stack_with_no_layer": -0.267}, "r2SCAN": {"vacuum_step_hafnia_less_silica_eV": -1.799, "slab_gap_eV": 3.627, "highest_filled_state_shares": {"Si": 0.0, "O": 0.94, "Hf": 0.03, "Ac": 0.03, "Pm": 0.01}, "lowest_empty_state_shares": {"Si": 0.0, "O": 0.39, "Hf": 0.61, "Ac": 0.0, "Pm": 0.0}, "threshold_shift_V": -0.603, "largest_force_left_eV_per_angstrom": 0.08, "dopants": {"Ac": {"effective_coordination_number": 6.2, "oxygen_bond_angstrom": 2.552, "share_of_its_oxygens_on_Si": 0.33, "share_of_its_oxygens_on_Hf": 0.67}, "Pm": {"effective_coordination_number": 4.97, "oxygen_bond_angstrom": 2.364, "share_of_its_oxygens_on_Si": 0.3, "share_of_its_oxygens_on_Hf": 0.7}}, "Si_O_Si_bridges": 44, "oxygens_on_one_Si": 8, "O_O_bonds": 0}, "structure_from_the_learned_potentials": {"cell_angstrom": [10.5, 10.5, 30.0], "elements": "Si O O O O O Si Si Si O O Si O O O O Si O Si O O Si Si O O O Si O O Si O O Si Si O Si O Si O O Si Si Si O O O O O Si O O O O O O O O O Si O O O Si O Si O Si O O O Si O Hf Hf Hf O O O O O O O O O O O O Hf Hf Hf O O Hf Hf Hf O Hf Hf O Hf Hf O O O O O Hf O O O Hf Hf O Hf O O O Hf O Hf O O O O O O O O Hf O O O O O O Hf Hf Hf O Hf O O O O Ac O Ac O Pm O O O Ac O O O Ac Ac O Pm O O O Ac", "tags": "11100010111010010101100000010100011110001100100101010010101101101001010122221122211221111112112221212121112211112111221221111222221221212221112211111111111111111111", "positions_angstrom": [[8.48, 4.994, 11.526], [8.93, 5.212, 9.999], [2.013, 6.101, 11.427], [1.648, 9.165, 5.721], [3.771, 7.743, 5.343], [7.476, 1.032, 5.984], [3.073, 4.138, 13.709], [8.667, 5.42, 8.397], [5.58, 9.206, 12.866], [0.138, 9.441, 12.652], [4.343, 4.628, 10.896], [5.131, 8.196, 6.13], [4.727, 8.862, 14.166], [7.151, 5.95, 8.277], [3.136, 3.356, 7.286], [3.502, 8.103, 9.873], [9.757, 3.975, 6.374], [8.731, 6.372, 12.4], [4.71, 3.02, 7.258], [6.888, 4.716, 11.707], [2.034, 4.197, 9.554], [0.182, 9.459, 6.337], [2.316, 7.725, 6.039], [6.136, 0.165, 8.006], [9.752, 8.157, 5.999], [8.655, 4.036, 7.563], [6.038, 0.501, 6.446], [2.158, 10.135, 11.185], [9.465, 2.635, 5.569], [9.636, 2.43, 12.892], [4.958, 1.707, 6.32], [1.26, 6.576, 5.62], [10.224, 6.617, 6.184], [3.536, 9.625, 10.477], [9.65, 2.363, 14.494], [2.664, 4.716, 10.976], [6.91, 6.274, 14.473], [5.891, 5.716, 7.288], [1.317, 1.88, 8.588], [0.708, 3.971, 7.092], [5.449, 1.111, 9.179], [5.396, 4.151, 12.041], [0.189, 0.71, 8.746], [9.818, 6.382, 7.756], [6.447, 0.109, 13.029], [0.458, 9.828, 7.912], [9.933, 0.17, 5.621], [4.045, 0.348, 9.524], [9.016, 1.282, 6.337], [2.438, 3.693, 12.266], [6.062, 6.858, 6.114], [10.328, 0.29, 10.245], [9.345, 1.273, 7.958], [4.539, 5.926, 8.18], [8.622, 8.178, 14.201], [2.402, 7.455, 7.649], [9.496, 3.927, 12.224], [9.585, 5.311, 5.446], [0.638, 0.072, 11.635], [2.353, 5.421, 14.38], [4.741, 8.423, 7.7], [5.66, 2.556, 12.302], [7.634, 7.197, 13.383], [5.104, 2.772, 8.802], [6.718, 1.356, 11.995], [5.697, 9.625, 5.623], [1.774, 3.389, 8.157], [0.422, 1.536, 12.376], [5.662, 4.224, 6.688], [4.675, 4.607, 13.458], [3.788, 7.325, 8.456], [6.488, 1.036, 10.43], [4.484, 4.525, 24.217], [7.984, 9.778, 24.236], [6.233, 1.861, 23.121], [7.984, 0.746, 22.843], [2.733, 7.462, 20.885], [0.436, 7.207, 15.567], [6.235, 8.484, 24.605], [4.485, 3.272, 22.633], [7.987, 8.527, 22.65], [2.99, 8.619, 16.342], [6.299, 8.228, 16.729], [6.231, 5.673, 24.65], [6.23, 0.427, 24.657], [7.345, 9.745, 19.222], [9.864, 7.286, 20.976], [2.791, 6.244, 19.03], [4.311, 8.796, 20.487], [4.687, 3.28, 20.51], [4.207, 5.127, 19.899], [4.484, 0.745, 22.835], [6.04, 6.105, 19.23], [0.795, 3.214, 20.539], [4.483, 9.78, 24.232], [0.983, 0.746, 22.836], [0.983, 4.527, 24.223], [7.941, 3.09, 20.522], [4.486, 8.525, 22.649], [6.153, 9.968, 17.538], [7.982, 4.525, 24.221], [1.312, 9.986, 18.612], [2.734, 0.43, 24.653], [4.524, 2.445, 18.726], [8.067, 6.851, 19.114], [1.376, 4.981, 19.755], [2.735, 7.115, 23.13], [9.73, 3.233, 24.596], [9.47, 9.028, 17.061], [1.005, 7.432, 18.79], [2.836, 0.983, 18.918], [1.046, 8.858, 20.43], [9.737, 8.486, 24.606], [8.13, 8.446, 20.509], [9.516, 4.419, 20.459], [2.693, 10.038, 20.728], [7.984, 6.001, 22.837], [9.733, 1.864, 23.125], [4.47, 7.471, 18.878], [9.735, 7.116, 23.131], [2.735, 5.674, 24.65], [9.94, 5.18, 17.514], [9.735, 9.728, 20.439], [0.938, 2.283, 18.82], [2.768, 2.341, 20.803], [2.735, 3.234, 24.588], [0.979, 3.273, 22.639], [9.735, 0.429, 24.657], [2.734, 1.862, 23.119], [7.983, 3.274, 22.636], [6.178, 7.634, 20.902], [9.733, 5.674, 24.651], [0.985, 5.998, 22.837], [6.527, 4.53, 20.362], [0.984, 8.524, 22.649], [10.025, 5.941, 19.322], [0.984, 9.78, 24.232], [6.234, 7.116, 23.129], [6.232, 3.232, 24.59], [1.03, 8.658, 16.803], [6.234, 2.027, 21.039], [9.684, 1.964, 20.972], [4.485, 5.998, 22.832], [2.734, 8.486, 24.603], [0.743, 7.099, 13.2], [2.905, 5.44, 17.246], [4.518, 6.857, 15.684], [0.839, 10.218, 15.531], [9.165, 10.403, 14.855], [8.269, 1.681, 12.332], [4.601, 9.548, 11.663], [2.979, 2.913, 14.745], [8.417, 6.881, 16.433], [4.55, 10.17, 18.974], [7.674, 0.621, 16.713], [2.522, 1.49, 17.048], [1.422, 3.719, 16.564], [9.448, 0.61, 18.479], [6.601, 8.013, 12.44], [6.207, 2.759, 17.062], [6.159, 5.347, 17.421], [5.132, 0.802, 16.414], [7.809, 2.539, 18.63], [3.202, 0.361, 15.076]]}, "structure_after_r2SCAN": {"cell_angstrom": [10.5, 10.5, 30.0], "elements": "Si O O O O O Si Si Si O O Si O O O O Si O Si O O Si Si O O O Si O O Si O O Si Si O Si O Si O O Si Si Si O O O O O Si O O O O O O O O O Si O O O Si O Si O Si O O O Si O Hf Hf Hf O O O O O O O O O O O O Hf Hf Hf O O Hf Hf Hf O Hf Hf O Hf Hf O O O O O Hf O O O Hf Hf O Hf O O O Hf O Hf O O O O O O O O Hf O O O O O O Hf Hf Hf O Hf O O O O Ac O Ac O Pm O O O Ac O O O Ac Ac O Pm O O O Ac", "tags": "11100010111010010101100000010100011110001100100101010010101101101001010122221122211221111112112221212121112211112111221221111222221221212221112211111111111111111111", "positions_angstrom": [[8.542, 5.027, 11.517], [8.976, 5.167, 9.972], [2.166, 6.116, 11.353], [1.648, 9.165, 5.721], [3.771, 7.743, 5.343], [7.476, 1.032, 5.984], [3.116, 4.101, 13.605], [8.667, 5.42, 8.397], [5.701, 9.238, 12.772], [0.178, 9.593, 12.708], [4.44, 4.64, 10.802], [5.131, 8.196, 6.13], [4.945, 8.833, 14.106], [7.151, 5.95, 8.277], [3.136, 3.356, 7.286], [3.525, 8.126, 9.861], [9.757, 3.975, 6.374], [8.826, 6.456, 12.28], [4.71, 3.02, 7.258], [6.953, 4.767, 11.68], [2.059, 4.222, 9.512], [0.182, 9.459, 6.337], [2.316, 7.725, 6.039], [6.136, 0.165, 8.006], [9.752, 8.157, 5.999], [8.655, 4.036, 7.563], [6.038, 0.501, 6.446], [2.16, 10.143, 11.144], [9.465, 2.635, 5.569], [9.67, 2.438, 12.81], [4.958, 1.707, 6.32], [1.26, 6.576, 5.62], [10.224, 6.617, 6.184], [3.55, 9.645, 10.466], [9.664, 2.223, 14.393], [2.767, 4.714, 10.903], [7.025, 6.313, 14.302], [5.891, 5.716, 7.288], [1.317, 1.88, 8.588], [0.708, 3.971, 7.092], [5.445, 1.12, 9.168], [5.461, 4.195, 11.986], [0.189, 0.71, 8.746], [9.818, 6.382, 7.756], [6.518, 0.162, 12.952], [0.458, 9.828, 7.912], [9.933, 0.17, 5.621], [4.042, 0.363, 9.505], [9.016, 1.282, 6.337], [2.543, 3.652, 12.143], [6.062, 6.858, 6.114], [10.32, 0.248, 10.226], [9.345, 1.273, 7.958], [4.539, 5.926, 8.18], [8.69, 8.268, 14.098], [2.402, 7.455, 7.649], [9.55, 4.001, 12.283], [9.585, 5.311, 5.446], [0.664, 0.146, 11.611], [2.309, 5.316, 14.29], [4.741, 8.423, 7.7], [5.727, 2.603, 12.269], [7.733, 7.29, 13.25], [5.104, 2.772, 8.802], [6.776, 1.407, 11.928], [5.697, 9.625, 5.623], [1.774, 3.389, 8.157], [0.49, 1.669, 12.202], [5.662, 4.224, 6.688], [4.698, 4.666, 13.374], [3.788, 7.325, 8.456], [6.498, 1.042, 10.385], [4.76, 4.503, 24.096], [8.261, 9.756, 24.114], [6.51, 1.839, 22.999], [8.26, 0.724, 22.722], [3.0, 7.408, 20.771], [0.557, 7.247, 15.428], [6.512, 8.461, 24.483], [4.762, 3.25, 22.511], [8.264, 8.505, 22.529], [3.16, 8.561, 16.213], [6.521, 8.154, 16.673], [6.508, 5.651, 24.529], [6.507, 0.405, 24.535], [7.562, 9.712, 19.145], [10.13, 7.231, 20.866], [3.051, 6.201, 18.892], [4.585, 8.737, 20.351], [4.965, 3.26, 20.393], [4.47, 5.082, 19.755], [4.76, 0.723, 22.714], [6.296, 6.051, 19.066], [1.064, 3.187, 20.414], [4.76, 9.758, 24.111], [1.26, 0.724, 22.715], [1.26, 4.505, 24.101], [8.214, 3.092, 20.4], [4.763, 8.503, 22.528], [6.413, 9.923, 17.423], [8.259, 4.503, 24.1], [1.586, 9.932, 18.523], [3.01, 0.407, 24.532], [4.834, 2.38, 18.651], [8.321, 6.815, 18.978], [1.636, 4.917, 19.57], [3.012, 7.093, 23.008], [10.007, 3.211, 24.474], [9.658, 8.976, 16.987], [1.261, 7.389, 18.662], [3.114, 0.942, 18.821], [1.316, 8.814, 20.308], [10.013, 8.464, 24.485], [8.383, 8.4, 20.369], [9.798, 4.395, 20.35], [2.972, 9.977, 20.639], [8.261, 5.979, 22.716], [10.01, 1.842, 23.003], [4.73, 7.422, 18.747], [10.012, 7.094, 23.009], [3.012, 5.652, 24.529], [10.144, 5.132, 17.407], [10.0, 9.66, 20.327], [1.198, 2.224, 18.736], [3.045, 2.309, 20.711], [3.012, 3.212, 24.467], [1.256, 3.251, 22.517], [10.012, 0.407, 24.536], [3.01, 1.84, 22.998], [8.26, 3.252, 22.514], [6.44, 7.575, 20.802], [10.01, 5.652, 24.529], [1.262, 5.976, 22.715], [6.79, 4.514, 20.252], [1.261, 8.502, 22.527], [10.282, 5.908, 19.19], [1.26, 9.758, 24.11], [6.511, 7.094, 23.008], [6.509, 3.209, 24.468], [1.229, 8.634, 16.704], [6.519, 2.008, 20.934], [9.948, 1.942, 20.868], [4.762, 5.976, 22.71], [3.01, 8.464, 24.481], [0.833, 7.122, 13.072], [3.173, 5.422, 17.119], [4.73, 6.798, 15.556], [1.025, 10.268, 15.549], [9.403, 10.335, 14.854], [8.327, 1.768, 12.134], [4.6, 9.586, 11.668], [3.106, 2.852, 14.611], [8.628, 6.834, 16.274], [4.796, 10.111, 18.845], [7.921, 0.604, 16.619], [2.834, 1.49, 16.99], [1.625, 3.696, 16.489], [9.725, 0.585, 18.389], [6.728, 8.091, 12.254], [6.463, 2.665, 17.026], [6.405, 5.188, 17.306], [5.393, 0.759, 16.316], [8.114, 2.551, 18.525], [3.433, 0.336, 15.005]]}, "notes_on_the_results": {"known_limit": "Where our DFT code holds a lanthanide's 4f shell in the core, it uses pslibrary's PAW files with an added f projector. That projector was set by agreement with VASP, so a repeat in VASP isn't wholly independent. "}, "run_times": ["melt and quench of 2 cells with the learned potential PET-MAD, 64 runs (164 atoms): 2,032 to 6,404 s each on 4 vCPUs (AMD EPYC, Intel Xeon).", "r²SCAN relaxation in our DFT code, 127 runs (164 atoms): 385 to 2,608 s each on 16 vCPUs (AMD EPYC, Intel Xeon).", "HSE06 single point in our DFT code, 4 runs (164 atoms): 927 to 1,540 s each on 16 vCPUs (AMD EPYC)."]}